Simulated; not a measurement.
{"formula": "LaMgCuIn", "space_group": "F-43m", "property": "relaxed structure and formation energy", "method": {"name": "r²SCAN", "program": "dft", "known_error": "On alloys and other crystals with few anions or none in our tests, it missed measured formation enthalpies by 0.05 eV per atom and volumes by 1.5% on average. Its competing phases and elements may have used any of our builds. Put on one zero, their energies agreed within 0.13 meV per atom in nine of ten, but about one magnetic run in fifty ended in another state."}, "notes": ["A learned potential took the relaxation's first steps, and DFT finished it. No distortion of lower symmetry was looked for, except any that an order of spins or orbitals brings, so the crystal may be unstable against one.", "The hull is built from a list of measured and predicted phases of these elements, in the same method. Most of those were relaxed by a learned potential and then loosely by DFT, which in a few left the potential's cell as it was.", "In our tests the cohesive energies of 22 transition metals missed by 0.4 eV per atom on average, and a compound carries its elements' errors in proportion.", "The states at the Fermi level are averaged over about 0.1 eV.", "The formation energy is relative to double hcp La, hcp Mg, fcc Cu and tetragonal In.", "Our list of phases has no other structure of this formula, so none was compared."], "values": {"formation_energy_eV_per_atom": -0.286, "energy_above_hull_meV_per_atom": 138, "cohesive_energy_eV_per_atom": 3.27, "band_gap_eV": 0.0, "states_at_fermi_level_per_eV_per_atom": 0.41, "unenhanced_sommerfeld_coefficient_mJ_per_K2_per_mol_of_atoms": 0.97, "density_g_per_cm3": 6.03, "volume_Å3_per_atom": 23.52, "magnetic_order": "none", "dimensions_of_bonding": 3, "is_polar": false, "nearest_neighbours_Å": {"La–In": 3.13, "Mg–Cu": 3.13}, "neighbours": {"La": "4 In at 3.13 Å, 4 Cu at 3.13 Å and 6 Mg at 3.61 Å", "Mg": "4 Cu at 3.13 Å, 4 In at 3.13 Å and 6 La at 3.61 Å", "Cu": "4 Mg at 3.13 Å, 4 La at 3.13 Å and 6 In at 3.61 Å", "In": "4 La at 3.13 Å, 4 Mg at 3.13 Å and 6 Cu at 3.61 Å"}, "lowest_mixture_of_other_formulas": [{"formula": "LaMgIn", "space_group": "P-62m", "share_of_atoms": 0.562, "formation_energy_eV_per_atom": -0.542, "structure_is_by_analogy": true}, {"formula": "LaMg2Cu9", "space_group": "P6_3/mmc", "share_of_atoms": 0.3, "formation_energy_eV_per_atom": -0.149, "structure_is_from": "the Materials Project"}, {"formula": "La3In5", "space_group": "Cmcm", "share_of_atoms": 0.1, "formation_energy_eV_per_atom": -0.686, "structure_is_by_analogy": true}, {"formula": "MgCu2", "space_group": "Fd-3m", "share_of_atoms": 0.037, "formation_energy_eV_per_atom": -0.126, "structure_is_from": "the Materials Project"}], "energy_above_that_mixture_meV_per_atom": 138}, "structure": {"cell": {"a": 7.219}, "sites": [["La", "4a", 0, 0, 0], ["Mg", "4b", 0.5, 0.5, 0.5], ["Cu", "4c", 0.25, 0.25, 0.25], ["In", "4d", 0.75, 0.75, 0.75]], "relaxed_in": "r²SCAN", "before_relaxation": {"source": "a calculated one from the Alexandria database", "space_group": "F-43m", "cell": {"a": 7.243}, "sites": [["La", "4a", 0, 0, 0], ["Mg", "4b", 0.5, 0.5, 0.5], ["Cu", "4c", 0.25, 0.25, 0.25], ["In", "4d", 0.75, 0.75, 0.75]]}}, "notes_on_the_results": {"notes": ["No lower state came from starting with parallel or opposed spins."]}, "run_times": {"relaxation_and_ground_state": ["The learned potential PET-MAD, first guess at the structure, which DFT may not use (4 atoms): 13 s on 4 vCPUs (AMD EPYC).", "r²SCAN single point, 9 runs: from 8 s (4 atoms, 7×7×7 k-mesh, light settings) to 34 s (8 atoms, 256 k-points, spin-polarised, light settings) on 4 vCPUs (Intel Xeon), summing to 2.2 min.", "r²SCAN relaxation, 2 runs (4 atoms, 4 steps): 11 s (432 k-points) and 28 s (13×13×13 k-mesh) on 4 vCPUs (Intel Xeon).", "r²SCAN single point with band energies (4 atoms, 8×8×8 k-mesh, bands at 96 k-points): 12 s on 4 vCPUs (Intel Xeon).", "Together these used 13 vCPU-minutes."]}}